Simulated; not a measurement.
{"formula": "Sr12Al14O33", "space_group": "I-4", "property": "Pockels effect", "method": {"name": "r²SCAN perturbation theory for χ⁽²⁾, the Raman tensors, the Born charges and the vibrations at Γ, in a clamped cell at 0 K and at low optical frequency", "program": "The DFT code, with our own scripts for combining those by Veithen, Gonze and Ghosez's formula", "known_error": "In our tests of χ⁽²⁾, from which the electrons' part follows, on 17 crystals with gaps over 1.5 eV in r²SCAN, a main entry was typically 15% from the one measured with infrared light and at worst 3 times it, in NaNO₂, and small entries were far rougher."}, "notes": ["The electrons' response keeps r²SCAN's own gap, which is about 1.9 eV on its k-mesh, though a mesh can miss the band edges. The electrons' part of r doesn't rest on the vibrations, and is given for its own best directions.", "The remaining notes are on the crystal's structure and ground state.", "The gap in r²SCAN is typically 20 to 30% too narrow, by our tests."], "values": {"largest_r_pm_per_V": null, "largest_n3r_pm_per_V": null, "largest_n3r_over_the_permittivity_along_the_field_pm_per_V": null, "largest_electrons_part_pm_per_V": 0.16, "refractive_indices_for_light_polarised": {"across c": 1.638, "along c": 1.65}}, "structure": {"cell": {"a": 12.345, "c": 12.265}, "sites": [["Sr", "4e", 0, 0, 0.3147], ["Sr", "4f", 0, 0.5, 0.5199], ["Sr", "8g", 0.1054, 0.2427, 0.1176], ["Sr", "8g", 0.1392, 0.7598, 0.6214], ["Al", "2a", 0, 0, 0], ["Al", "2c", 0, 0.5, 0.25], ["Al", "8g", 0.0127, 0.766, 0.8553], ["Al", "8g", 0.0187, 0.7299, 0.3889], ["Al", "8g", 0.1269, 0.2514, 0.6236], ["O", "2b", 0, 0, 0.5], ["O", "8g", 0.0366, 0.2044, 0.7231], ["O", "8g", 0.0415, 0.2977, 0.5182], ["O", "8g", 0.0412, 0.8902, 0.9193], ["O", "8g", 0.0513, 0.598, 0.34], ["O", "8g", 0.0701, 0.3182, 0.9314], ["O", "8g", 0.0631, 0.1957, 0.3035], ["O", "8g", 0.1439, 0.7114, 0.8285], ["O", "8g", 0.1511, 0.7805, 0.4169]], "relaxed_in": "r²SCAN", "starting_structure": "a calculated one from the Materials Project"}, "ground_state": {"method": "r²SCAN", "program": "dft", "energy_above_hull_meV_per_atom": 18, "magnetic_order": "none"}, "notes_on_the_results": {"notes": ["No r is given. A vibration at Γ is imaginary, at 35i cm⁻¹, so in r²SCAN the crystal would distort, unless zero-point motion or heat holds it. The ions' response is given only at a minimum. That vibration's kinetic energy is 61% O and 38% Sr."]}, "run_times": {"this_property": ["r²SCAN DFPT Raman tensors and χ⁽²⁾ with their ground state (59 atoms, 3×3×3 k-mesh, further k-points of its own for the field's response): 8.1 min on 16 vCPUs (AMD EPYC).", "r²SCAN DFPT Γ-point phonons, permittivity and Born charges with their ground state (59 atoms, 3×3×3 k-mesh, further k-points of its own for the field's response): 15 s on one H100 GPU.", "Together these used 2.2 vCPU-hours and 15 s of an H100."]}}